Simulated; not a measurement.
{"formula": "TiGe2O6", "space_group": "C2/c", "property": "orbital make-up of the electronic states", "method": {"name": "r²SCAN, with Löwdin's projections of the states", "program": "our DFT code", "known_error": "In our tests on 61 crystals, our DFT code and VASP agreed within 0.05 eV on a centre and 1 point on a share nine times in ten, but another choice of orbitals often changes a share by 10 to 60% of itself, and typically moves a centre by 0.1 eV, or by 0.3 for an early metal's d and 0.7 for a metal's p."}, "notes": ["Our DFT code projects the states on free atoms' orbitals, made orthogonal by Löwdin's method, and our own script averages over energy, so counts and shares are approximate.", "A shell's centre is the mean energy of the middle 80% of its filled states, over all its element's atoms, and its marks are the means around their 10% and 90% points. Its count includes its share of the bonds, so a formally empty shell has one too.", "What a shell has below the lowest energy that is counted, as in the 2s bands of N, O and F, is left out, so its count can be short.", "Energies are from the valence-band top, and states are counted down to −12 eV, or −17 for Ge 4s. A shell may have gaps between its marks, so its centre is a mean and needn't be a level. Weight in a distant band can pull a mark far out, and the centre too.", "The shares of the highest filled and the lowest empty state are means over any states that are degenerate with them. Those within 0.3 eV can differ, since a flatter band nearby can outweigh that state.", "The rest of the states lies in shells that aren't named, such as most elements' outer s, or in no orbital, as between the atoms. Most metals' empty p shells aren't projected on, so their neighbours' counts and shares take in part of that weight.", "The remaining notes are on the crystal's structure and ground state.", "In a wide-gap oxide of Ti, V, Nb, Ta, Mo or W, the gap in r²SCAN is typically 0 to 15% below the measured edge of absorption, by our tests."], "structure": {"cell": {"a": 9.968, "b": 8.89, "c": 5.554, "beta": 109.84}, "sites": [["Ti", "4e", 0, 0.1019, 0.25], ["Ge", "8f", 0.2049, 0.4139, 0.2571], ["O", "8f", 0.1075, 0.0681, 0.6252], ["O", "8f", 0.1346, 0.4768, 0.9442], ["O", "8f", 0.1418, 0.23, 0.2448]], "relaxed_in": "r²SCAN", "starting_structure": "a calculated one from the Alexandria database"}, "values": {"filled_shells": {"Ti 3d": {"electrons_per_atom": 1.9, "centre_eV": -2.89, "lower_mark_eV": -5.1, "upper_mark_eV": -1.0}, "Ge 4s": {"electrons_per_atom": 0.5, "centre_eV": -7.11, "lower_mark_eV": -8.2, "upper_mark_eV": -4.9}, "Ge 4p": {"electrons_per_atom": 0.9, "centre_eV": -3.91, "lower_mark_eV": -5.4, "upper_mark_eV": -1.7}, "O 2p": {"electrons_per_atom": 5.0, "centre_eV": -2.13, "lower_mark_eV": -5.3, "upper_mark_eV": -0.4}}, "shares_within_0.3_eV_of_the_valence_band_top_percent": {"O 2p": 97, "Ti 3d": 1, "the rest": 1}, "shares_within_0.3_eV_of_the_conduction_band_bottom_percent": {"Ti 3d": 81, "O 2p": 11, "Ge 4s": 3, "Ge 4p": 2, "the rest": 3}, "shares_of_the_highest_filled_state_percent": {"O 2p": 98, "Ti 3d": 1, "the rest": 1}, "shares_of_the_lowest_empty_state_percent": {"Ti 3d": 71, "Ge 4s": 13, "O 2p": 8, "Ge 4p": 2, "the rest": 7}}, "ground_state": {"method": "r²SCAN", "program": "our DFT code", "energy_above_hull_meV_per_atom": 51, "magnetic_order": "none"}, "run_times": {"this_property": ["Our DFT code, r²SCAN single point with density of states (18 atoms, 80 k-points, 891-point k-mesh for the density of states): 32 s on 16 vCPUs (AMD EPYC)."]}}